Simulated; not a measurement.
{"formula": "Ce5ThP6", "space_group": "C2/m", "property": "band gap", "method": {"name": "HSE06, without phonons or spin–orbit coupling", "program": "dft", "known_error": "In our tests HSE06 closed several narrow gaps, of up to 0.3 eV, and an optical one of 0.75 eV. A zero can also be false where the real crystal has a lower symmetry."}, "notes": ["The run keeps the crystal's symmetry, so it could miss a gap that needs orbitals or charges to order.", "The remaining notes are on the crystal's structure and ground state.", "r²SCAN leaves the 4f electron of trivalent Ce at the Fermi level, which can make an insulator a metal. A partly filled 4f shell has several states in r²SCAN, and a calculation can end in one that is up to 0.1 eV per atom above the lowest.", "r²SCAN can give a metal moments that are too large, or that the real one lacks, and can choose the wrong order."], "caution": "The crystal's structure or ground state is in some doubt; see the notes after the results.", "structure": {"cell": {"a": 7.256, "b": 12.57, "c": 7.261, "beta": 109.48}, "sites": [["Ce", "2a", 0, 0, 0], ["Ce", "4g", 0, 0.3324, 0], ["Ce", "4h", 0, 0.1664, 0.5], ["Th", "2d", 0, 0.5, 0.5], ["P", "4i", 0.253, 0, 0.748], ["P", "8j", 0.2525, 0.165, 0.2522]], "relaxed_in": "r²SCAN", "starting_structure": "a calculated one from the Alexandria database"}, "values": {"band_gap_eV": 0.0}, "ground_state": {"method": "r²SCAN", "program": "dft", "energy_above_hull_meV_per_atom": 0, "band_gap_eV": 0.0, "band_gap_with_spin_orbit_eV": 0.0, "magnetic_order": "ferromagnetic", "kind_of_order_is_decided_in_this_method": false}, "notes_on_the_results": {"notes": ["Neither spin has a gap at the Fermi level in HSE06.", "The remaining notes are on the crystal's structure and ground state.", "The magnetic order is undecided, since the lowest states are too close to rank with confidence."]}, "run_times": {"this_property": ["HSE06 single point with band energies (12 atoms, 60 k-points, bands at 14 k-points, spin-polarised): 16 min on 16 vCPUs (AMD EPYC).", "HSE06 single point with band energies (12 atoms, 60 k-points, bands at 14 k-points, spin-polarised): 24 min on 32 vCPUs (Intel Xeon).", "PBEsol+U single point, 2 runs (12 atoms, 8 k-points, spin-polarised): 29 s to 2.4 min each on 4 vCPUs (Intel Xeon).", "PBEsol+U search for the lowest filling of the orbitals (12 atoms, 8 k-points, spin-polarised, light settings): 2.3 min on 4 vCPUs (Intel Xeon).", "Together these used 18 vCPU-hours."]}}